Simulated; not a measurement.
{"material": "amorphous Si₂Ta₂O₉ on monolayer MoTe₂", "family": "amorphous insulators on monolayer channels", "design": {"channel": "MoTe2", "host": "Si", "guest": "Ta", "share": 0.5, "nitrogen": 0}, "what": "one periodic stack of amorphous Si₂Ta₂O₉ and monolayer MoTe₂, with two interfaces", "formula": "Mo12Ta22H8O103Si22Te24", "method": "A stack is periodic, with one perfect trigonal prismatic sheet of 12 formula units between the two faces of a film of the insulator. The film was melted and quenched alone by the learned potential PET-MAD, with every mass set to 25 u, and four hydrogens on each face, which extra anions balance (two H₂O in an oxide). Restraints kept it within 21 Å, the anions apart, and each hydrogen on an anion near its face. That potential, with D3's dispersion, laid the sheet on the film and set the stack's height. Then r²SCAN+rVV10 relaxed its atoms for up to about eight steps at Γ, and r²SCAN at one other k-point lined up the sheet and the film's middle by the potentials at their atoms. The insulator's edges are medians over 6 cells of the glass alone, which PET-MAD quenched and r²SCAN relaxed. They are from PBE0 with 1/ε∞ of exact exchange, in one snapshot of PET-MAD's zero-point and 300 K vibrations. The sheet is cut from the 2H crystal, as r²SCAN+rVV10 relaxes that. Its edges are the free sheet's in HSE06, each moved as spin–orbit coupling moves r²SCAN's. The code is our DFT code, but for the crystal, the spin–orbit shifts and the glass's ε∞, which are VASP's.", "check_against_measurements": {"summary": "This method failed its check, against 20 barriers for holes by photoemission on MoS₂ and WS₂ of one or more layers. A change of insulator was 1.31 eV off (root mean square), where 0.5 was allowed and predicting no change gives 1.28. The values were 1.0 eV off, and the worst, one each of TiO₂ and ZnO, 2.5 eV. Three changes of channel on silica were 0.95 eV off, against 0.57. Six conduction edges by internal photoemission were from 0.4 eV too low to 1.4 eV too high. These figures are from before hydrogen was tethered to the anions in the melt. The channel's gap, which the barrier for electrons subtracts, is unchecked, as are the density, the permittivity and the bonds.", "properties": {}}, "caveats": ["The barriers rest on the dipoles of the film's faces, which the potential and the assumed amount of hydrogen set, and the standard errors leave that out. The potential feels no long-range field, and nothing keeps a film unpolarised. So a stack's barriers are for the film's middle, between faces whose own can differ by 2 eV. An insulator that is grown on a sheet may meet it quite differently, and its screening of the sheet's gap isn't included.", "A stack has a gap if r²SCAN gives it over 0.3 eV at its one k-point. The others are averaged in, and the mean is unsound if they are the majority.", "By our own rule, a cell is partly crystallised if its cations' strongest Bragg peak is over half a perfect crystal's. Glassy ones have 0.15 to 0.4 of it, and some lie between.", "The hybrid's gaps of these glasses can miss those of real films by about 2 eV either way. Silica's is 9.9 eV against a measured 8.9 (Afanas'ev and Stesmans, 2000).", "The quick quench leaves defects in some films, such as molecules of water, or silicon with under four anions."], "against_photoemission": "This very pair wasn't compared. In the check's SiO₂ on multilayer MoTe₂, the insulator's conduction edge over the channel's valence edge is 0.28 eV below one group's measured value. This design may miss by another amount.", "this_stack": {"electron_barrier_ev": 0.093, "hole_barrier_ev": 5.29, "r2scan_gap_at_one_k_point_ev": 0.529}, "mean_of_all_stacks": {"electron_barrier_ev": 0.762, "hole_barrier_ev": 4.623, "percent_with_a_gap": 93.75}, "partly_crystallised": false, "strongest_bragg_peak_of_the_cations": 0.27, "closest_pair_across_without_hydrogen": {"atoms": "Te–O", "angstrom": 2.94}, "hydrogens_on_no_anion": 0, "quench_ps": 13.8, "structure_from_learned_potential": {"lattice_angstrom": [[12.271, 0.0, 0.0], [-6.135, 10.627, 0.0], [0.0, 0.0, 27.874]], "sites_fractional": [["Mo", 0.1724, 0.6728, 0.0601], ["Te", 0.8384, 0.339, 0.9963], ["Te", 0.8381, 0.3386, 0.1252], ["Mo", 0.3406, 0.006, 0.0601], ["Te", 0.0024, 0.6715, 0.9973], ["Te", 0.0057, 0.6737, 0.1246], ["Mo", 0.1725, 0.1729, 0.0594], ["Te", 0.8386, 0.839, 0.9953], ["Te", 0.8404, 0.8408, 0.1242], ["Mo", 0.3367, 0.5044, 0.0589], ["Te", 0.0057, 0.1745, 0.9956], ["Te", 0.0062, 0.172, 0.1245], ["Mo", 0.5043, 0.8392, 0.0594], ["Te", 0.1697, 0.5052, 0.995], ["Te", 0.1728, 0.5062, 0.1243], ["Mo", 0.5048, 0.3389, 0.06], ["Te", 0.1741, 0.0058, 0.9957], ["Te", 0.174, 0.0069, 0.1236], ["Mo", 0.6725, 0.673, 0.0603], ["Te", 0.3385, 0.3379, 0.9947], ["Te", 0.3379, 0.3393, 0.1242], ["Mo", 0.84, 0.0063, 0.0594], ["Te", 0.5058, 0.6723, 0.9954], ["Te", 0.5019, 0.671, 0.123], ["Mo", 0.6718, 0.1724, 0.0604], ["Te", 0.3382, 0.8392, 0.9951], ["Te", 0.3388, 0.8387, 0.1246], ["Mo", 0.8368, 0.5046, 0.0611], ["Te", 0.5058, 0.1723, 0.9955], ["Te", 0.5054, 0.1731, 0.1249], ["Mo", 0.0058, 0.8411, 0.06], ["Te", 0.6718, 0.5056, 0.996], ["Te", 0.6705, 0.5063, 0.1251], ["Mo", 0.0054, 0.3397, 0.0606], ["Te", 0.6725, 0.0063, 0.9954], ["Te", 0.672, 0.0045, 0.1241], ["O", 0.5752, 0.8575, 0.4402], ["O", 0.1555, 0.4906, 0.6508], ["Ta", 0.3227, 0.1888, 0.7934], ["Ta", 0.239, 0.5687, 0.487], ["O", 0.3387, 0.7325, 0.5031], ["O", 0.952, 0.4185, 0.375], ["O", 0.1662, 0.5967, 0.7365], ["O", 0.352, 0.5192, 0.5265], ["Si", 0.8677, 0.189, 0.4725], ["O", 0.5161, 0.5305, 0.5853], ["Si", 0.7758, 0.4541, 0.5872], ["Ta", 0.0457, 0.2246, 0.7717], ["O", 0.8384, 0.0025, 0.6334], ["O", 0.0856, 0.1399, 0.6292], ["Ta", 0.8291, 0.0465, 0.3167], ["O", 0.4757, 0.2388, 0.6828], ["O", 0.4674, 0.7455, 0.3617], ["O", 0.9784, 0.7932, 0.5494], ["O", 0.3325, 0.9986, 0.639], ["O", 0.662, 0.6981, 0.2095], ["O", 0.8399, 0.424, 0.7966], ["O", 0.6876, 0.955, 0.3586], ["O", 0.0889, 0.7884, 0.6305], ["Si", 0.0205, 0.5552, 0.4023], ["O", 0.5986, 0.103, 0.6519], ["Ta", 0.9721, 0.9012, 0.5017], ["O", 0.9793, 0.1568, 0.4632], ["Ta", 0.1219, 0.3183, 0.6402], ["Ta", 0.1529, 0.2116, 0.4672], ["O", 0.0596, 0.2704, 0.7008], ["O", 0.6914, 0.8811, 0.8057], ["O", 0.4814, 0.0747, 0.5625], ["O", 0.3648, 0.6099, 0.6936], ["O", 0.2075, 0.5293, 0.3501], ["O", 0.6568, 0.337, 0.6135], ["O", 0.4541, 0.6828, 0.2657], ["Ta", 0.5578, 0.292, 0.3804], ["Si", 0.4653, 0.6257, 0.3894], ["Ta", 0.0626, 0.0257, 0.8592], ["O", 0.4049, 0.2412, 0.5881], ["O", 0.8969, 0.4336, 0.5829], ["O", 0.2737, 0.0354, 0.7652], ["O", 0.682, 0.4219, 0.725], ["O", 0.952, 0.0446, 0.3586], ["O", 0.5752, 0.0152, 0.787], ["O", 0.3631, 0.5773, 0.432], ["O", 0.2004, 0.2258, 0.7643], ["Si", 0.8288, 0.2815, 0.3724], ["O", 0.0703, 0.6669, 0.3634], ["O", 0.7556, 0.0649, 0.4966], ["Si", 0.9802, 0.3878, 0.5545], ["O", 0.4598, 0.3363, 0.7654], ["O", 0.8232, 0.6729, 0.3792], ["O", 0.4836, 0.965, 0.3842], ["O", 0.4002, 0.499, 0.3561], ["O", 0.8157, 0.2069, 0.4214], ["O", 0.6785, 0.6669, 0.3099], ["O", 0.322, 0.1653, 0.2417], ["O", 0.2658, 0.7511, 0.6626], ["Si", 0.2422, 0.8477, 0.6296], ["O", 0.9073, 0.5526, 0.4336], ["Si", 0.2316, 0.6146, 0.6848], ["O", 0.4417, 0.0092, 0.7218], ["O", 0.0349, 0.8327, 0.3122], ["O", 0.5013, 0.4063, 0.5076], ["O", 0.9085, 0.3082, 0.5067], ["O", 0.0537, 0.5005, 0.8548], ["O", 0.8349, 0.2005, 0.3265], ["O", 0.8857, 0.0755, 0.7591], ["Ta", 0.4158, 0.9168, 0.5336], ["Si", 0.6782, 0.6115, 0.3629], ["O", 0.2908, 0.9898, 0.3058], ["O", 0.6312, 0.71, 0.657], ["O", 0.7364, 0.9243, 0.2674], ["O", 0.159, 0.3834, 0.4508], ["Si", 0.8276, 0.9333, 0.7826], ["O", 0.3036, 0.3953, 0.6232], ["Si", 0.7851, 0.3853, 0.7422], ["O", 0.2767, 0.8322, 0.5741], ["O", 0.5088, 0.4694, 0.6872], ["O", 0.6962, 0.2787, 0.3621], ["O", 0.2428, 0.1561, 0.8534], ["O", 0.2274, 0.2667, 0.5271], ["O", 0.8427, 0.6038, 0.609], ["O", 0.2536, 0.7559, 0.2948], ["Ta", 0.6137, 0.0649, 0.7172], ["Si", 0.3863, 0.9919, 0.4158], ["O", 0.0592, 0.9753, 0.2254], ["O", 0.0609, 0.6805, 0.8032], ["Ta", 0.3857, 0.3614, 0.5595], ["O", 0.8137, 0.8783, 0.4838], ["O", 0.9206, 0.9194, 0.8186], ["O", 0.1094, 0.8936, 0.8534], ["O", 0.8179, 0.8516, 0.733], ["O", 0.1924, 0.1258, 0.3221], ["O", 0.1493, 0.7196, 0.8914], ["O", 0.9699, 0.0047, 0.5544], ["O", 0.1191, 0.284, 0.3461], ["Si", 0.3182, 0.1328, 0.2983], ["O", 0.0371, 0.1649, 0.835], ["Ta", 0.4124, 0.0032, 0.7904], ["Ta", 0.6286, 0.7448, 0.2637], ["O", 0.2959, 0.8558, 0.8229], ["O", 0.647, 0.93, 0.7015], ["Si", 0.6428, 0.4469, 0.4883], ["Si", 0.0749, 0.1457, 0.3248], ["Si", 0.8552, 0.6497, 0.4343], ["Si", 0.5334, 0.3661, 0.7146], ["Ta", 0.2843, 0.6195, 0.2923], ["Si", 0.4754, 0.6252, 0.5552], ["O", 0.1328, 0.5814, 0.4391], ["O", 0.1885, 0.5223, 0.2472], ["Ta", 0.493, 0.1614, 0.6249], ["Ta", 0.1804, 0.829, 0.3342], ["O", 0.9223, 0.8595, 0.6309], ["O", 0.2625, 0.2723, 0.415], ["O", 0.7242, 0.587, 0.4642], ["O", 0.0093, 0.299, 0.59], ["Ta", 0.746, 0.8691, 0.6773], ["Ta", 0.6646, 0.8859, 0.4967], ["O", 0.7291, 0.4519, 0.5322], ["Si", 0.9552, 0.7521, 0.606], ["O", 0.0458, 0.3729, 0.7856], ["Ta", 0.0198, 0.5176, 0.7777], ["O", 0.6159, 0.3484, 0.4448], ["O", 0.6084, 0.6624, 0.399], ["O", 0.7275, 0.234, 0.7327], ["O", 0.3934, 0.9637, 0.4717], ["Ta", 0.4581, 0.5686, 0.6523], ["O", 0.0122, 0.0117, 0.9189], ["O", 0.591, 0.7172, 0.5222], ["Ta", 0.234, 0.4116, 0.3872], ["O", 0.2464, 0.8963, 0.3959], ["O", 0.4308, 0.1372, 0.4089], ["Si", 0.9667, 0.0097, 0.6116], ["Si", 0.5542, 0.8861, 0.3851], ["O", 0.1141, 0.5035, 0.5357], ["O", 0.4558, 0.1507, 0.822], ["O", 0.9603, 0.7847, 0.4536], ["Si", 0.149, 0.7915, 0.8406], ["O", 0.4464, 0.2352, 0.3247], ["O", 0.6097, 0.4613, 0.3626], ["O", 0.1158, 0.0401, 0.4734], ["O", 0.4365, 0.6737, 0.6021], ["O", 0.9861, 0.1217, 0.2774], ["O", 0.9239, 0.4717, 0.7174], ["O", 0.5613, 0.9055, 0.544], ["H", 0.2411, 0.1069, 0.2272], ["H", 0.0432, 0.9166, 0.2514], ["H", 0.0221, 0.0246, 0.2364], ["H", 0.9558, 0.7734, 0.3275], ["H", 0.0721, 0.436, 0.8641], ["H", 0.0963, 0.7234, 0.9162], ["H", 0.0943, 0.5762, 0.8758], ["H", 0.6469, 0.9278, 0.8022]]}, "structure_after_r2scan": {"lattice_angstrom": [[12.271, 0.0, 0.0], [-6.135, 10.627, 0.0], [0.0, 0.0, 27.874]], "sites_fractional": [["Mo", 0.1824, 0.7106, 0.0604], ["Te", 0.8466, 0.3759, 0.995], ["Te", 0.8468, 0.3756, 0.1255], ["Mo", 0.3487, 0.0413, 0.0612], ["Te", 0.0124, 0.711, 0.9981], ["Te", 0.013, 0.7095, 0.1245], ["Mo", 0.1818, 0.2115, 0.0599], ["Te", 0.8427, 0.8727, 0.9965], ["Te", 0.846, 0.8768, 0.1259], ["Mo", 0.3446, 0.5403, 0.06], ["Te", 0.0127, 0.2094, 0.9958], ["Te", 0.0134, 0.2096, 0.1243], ["Mo", 0.5118, 0.877, 0.0603], ["Te", 0.1792, 0.5424, 0.9957], ["Te", 0.1794, 0.5424, 0.1247], ["Mo", 0.5114, 0.3753, 0.0602], ["Te", 0.1836, 0.0432, 0.9971], ["Te", 0.1818, 0.045, 0.1242], ["Mo", 0.6798, 0.7081, 0.0618], ["Te", 0.3466, 0.376, 0.9948], ["Te", 0.3462, 0.3763, 0.1253], ["Mo", 0.8457, 0.0411, 0.0602], ["Te", 0.5137, 0.7092, 0.9966], ["Te", 0.5101, 0.7088, 0.1242], ["Mo", 0.6819, 0.2106, 0.0602], ["Te", 0.3471, 0.8766, 0.9954], ["Te", 0.3467, 0.8752, 0.1261], ["Mo", 0.8448, 0.5394, 0.0604], ["Te", 0.5133, 0.2087, 0.9961], ["Te", 0.5149, 0.2101, 0.125], ["Mo", 0.0121, 0.8788, 0.0609], ["Te", 0.679, 0.5423, 0.9963], ["Te", 0.6791, 0.5392, 0.1249], ["Mo", 0.0119, 0.3766, 0.0603], ["Te", 0.6798, 0.0426, 0.9957], ["Te", 0.6799, 0.0429, 0.1247], ["O", 0.5785, 0.8531, 0.441], ["O", 0.153, 0.4823, 0.6488], ["Ta", 0.318, 0.18, 0.7908], ["Ta", 0.2381, 0.5621, 0.4871], ["O", 0.3369, 0.7256, 0.5036], ["O", 0.9495, 0.4057, 0.3769], ["O", 0.1646, 0.5894, 0.735], ["O", 0.3503, 0.5102, 0.5259], ["Si", 0.8659, 0.1804, 0.4718], ["O", 0.5138, 0.5221, 0.5852], ["Si", 0.7744, 0.4456, 0.5873], ["Ta", 0.0405, 0.2135, 0.77], ["O", 0.8384, 0.9959, 0.6327], ["O", 0.0865, 0.1313, 0.6268], ["Ta", 0.8286, 0.0393, 0.3124], ["O", 0.4752, 0.233, 0.6838], ["O", 0.4675, 0.742, 0.3631], ["O", 0.9807, 0.7868, 0.5491], ["O", 0.332, 0.9916, 0.6399], ["O", 0.6598, 0.6843, 0.2109], ["O", 0.8415, 0.4179, 0.7969], ["O", 0.6939, 0.9465, 0.3587], ["O", 0.0887, 0.7817, 0.6304], ["Si", 0.015, 0.543, 0.4035], ["O", 0.5988, 0.0969, 0.6529], ["Ta", 0.9715, 0.8923, 0.5008], ["O", 0.9787, 0.1501, 0.4614], ["Ta", 0.118, 0.309, 0.6383], ["Ta", 0.1523, 0.2034, 0.4663], ["O", 0.0516, 0.2587, 0.6975], ["O", 0.6869, 0.8698, 0.8046], ["O", 0.4839, 0.0693, 0.5639], ["O", 0.3617, 0.6005, 0.6926], ["O", 0.2047, 0.5218, 0.3506], ["O", 0.6568, 0.3297, 0.6146], ["O", 0.4468, 0.6701, 0.2663], ["Ta", 0.5536, 0.283, 0.38], ["Si", 0.4623, 0.62, 0.3899], ["Ta", 0.0614, 0.0188, 0.8581], ["O", 0.4043, 0.2337, 0.5889], ["O", 0.8954, 0.4252, 0.5818], ["O", 0.2697, 0.0243, 0.7639], ["O", 0.6806, 0.4165, 0.7265], ["O", 0.9512, 0.032, 0.3533], ["O", 0.5721, 0.006, 0.7872], ["O", 0.36, 0.5716, 0.4324], ["O", 0.1932, 0.2109, 0.7599], ["Si", 0.8242, 0.2698, 0.3722], ["O", 0.0644, 0.6552, 0.3651], ["O", 0.7582, 0.0573, 0.4984], ["Si", 0.978, 0.3788, 0.5534], ["O", 0.4563, 0.3324, 0.7656], ["O", 0.8168, 0.6604, 0.3804], ["O", 0.495, 0.9665, 0.3849], ["O", 0.3969, 0.4934, 0.3563], ["O", 0.8077, 0.1933, 0.4214], ["O", 0.6729, 0.6611, 0.3116], ["O", 0.3336, 0.1534, 0.2404], ["O", 0.2653, 0.7426, 0.6613], ["Si", 0.2419, 0.8411, 0.6295], ["O", 0.9007, 0.5388, 0.4348], ["Si", 0.2288, 0.6051, 0.6833], ["O", 0.4416, 0.0016, 0.7216], ["O", 0.0312, 0.8292, 0.3211], ["O", 0.4974, 0.3968, 0.5085], ["O", 0.908, 0.3021, 0.5049], ["O", 0.0773, 0.502, 0.8504], ["O", 0.8297, 0.1906, 0.3263], ["O", 0.8791, 0.0651, 0.7571], ["Ta", 0.4189, 0.9124, 0.5342], ["Si", 0.6723, 0.6031, 0.3634], ["O", 0.2842, 0.9813, 0.3098], ["O", 0.628, 0.7039, 0.6555], ["O", 0.7327, 0.9151, 0.2656], ["O", 0.159, 0.3759, 0.451], ["Si", 0.8237, 0.9239, 0.7815], ["O", 0.3018, 0.3872, 0.6228], ["Si", 0.7848, 0.3799, 0.7426], ["O", 0.2772, 0.8293, 0.5737], ["O", 0.5087, 0.4633, 0.6869], ["O", 0.6951, 0.2744, 0.3627], ["O", 0.2414, 0.1529, 0.8503], ["O", 0.225, 0.2563, 0.5267], ["O", 0.8423, 0.5966, 0.6081], ["O", 0.2465, 0.7457, 0.2954], ["Ta", 0.6136, 0.0572, 0.7192], ["Si", 0.3916, 0.985, 0.4159], ["O", 0.0608, 0.9487, 0.2333], ["O", 0.0589, 0.6737, 0.8026], ["Ta", 0.3816, 0.3513, 0.5602], ["O", 0.8125, 0.8682, 0.4827], ["O", 0.9195, 0.9133, 0.8165], ["O", 0.1079, 0.8868, 0.853], ["O", 0.8129, 0.8409, 0.7321], ["O", 0.1969, 0.1313, 0.3182], ["O", 0.1388, 0.7058, 0.8913], ["O", 0.9644, 0.9941, 0.5531], ["O", 0.1134, 0.2741, 0.3478], ["Si", 0.3175, 0.1241, 0.297], ["O", 0.0353, 0.1589, 0.8324], ["Ta", 0.4064, 0.993, 0.7902], ["Ta", 0.6228, 0.7343, 0.2626], ["O", 0.2913, 0.8465, 0.8234], ["O", 0.6463, 0.9231, 0.7008], ["Si", 0.6379, 0.4349, 0.4888], ["Si", 0.0736, 0.1407, 0.3215], ["Si", 0.8492, 0.6364, 0.4352], ["Si", 0.5324, 0.3607, 0.7156], ["Ta", 0.2782, 0.6098, 0.2912], ["Si", 0.4731, 0.6164, 0.5548], ["O", 0.128, 0.5709, 0.4404], ["O", 0.1782, 0.5094, 0.2484], ["Ta", 0.4942, 0.154, 0.6266], ["Ta", 0.1774, 0.8186, 0.3367], ["O", 0.9221, 0.8519, 0.63], ["O", 0.2639, 0.266, 0.4152], ["O", 0.7194, 0.5762, 0.4657], ["O", 0.0041, 0.2871, 0.5883], ["Ta", 0.7444, 0.8621, 0.6764], ["Ta", 0.666, 0.8786, 0.4974], ["O", 0.7243, 0.4393, 0.5327], ["Si", 0.9553, 0.7448, 0.6056], ["O", 0.0402, 0.3618, 0.7819], ["Ta", 0.0206, 0.5115, 0.7777], ["O", 0.6102, 0.3367, 0.4455], ["O", 0.6037, 0.6529, 0.4009], ["O", 0.7255, 0.228, 0.7336], ["O", 0.4025, 0.9621, 0.4723], ["Ta", 0.4568, 0.5606, 0.6517], ["O", 0.0113, 0.0124, 0.9165], ["O", 0.5906, 0.7091, 0.5227], ["Ta", 0.2309, 0.4042, 0.3869], ["O", 0.2532, 0.8791, 0.3979], ["O", 0.4254, 0.1274, 0.4086], ["Si", 0.9654, 0.0017, 0.6106], ["Si", 0.5614, 0.8828, 0.3852], ["O", 0.1136, 0.4944, 0.5361], ["O", 0.4523, 0.1429, 0.8196], ["O", 0.9562, 0.7719, 0.4538], ["Si", 0.1443, 0.7818, 0.8419], ["O", 0.4461, 0.2255, 0.3241], ["O", 0.6017, 0.4522, 0.364], ["O", 0.1148, 0.031, 0.4726], ["O", 0.4317, 0.6638, 0.6013], ["O", 0.9859, 0.1252, 0.2749], ["O", 0.9216, 0.466, 0.717], ["O", 0.5613, 0.8972, 0.5451], ["H", 0.2594, 0.0973, 0.222], ["H", 0.0291, 0.8992, 0.2625], ["H", 0.004, 0.9796, 0.2259], ["H", 0.9538, 0.7693, 0.3373], ["H", 0.073, 0.4272, 0.8633], ["H", 0.0957, 0.7157, 0.9191], ["H", 0.0991, 0.5705, 0.8748], ["H", 0.6441, 0.9186, 0.8043]]}, "definitions": "The barrier for holes is the channel's valence edge less the insulator's, and that for electrons is the insulator's conduction edge less the channel's. By our own rule, the glass's valence edge passes over one filled level for every 20 anions, which in oxides usually puts it 0.2 to 0.7 eV under the highest, and with nitrogen can put it further. Its conduction edge passes over up to as many empty levels that are spread over fewer than ten atoms.", "run_times": ["r²SCAN and HSE06 on the channel in our DFT code, 2 runs (3 to 12 atoms): 17 to 235 s each on 16 vCPUs (AMD EPYC, Intel Xeon).", "melt, quench and vibrations of the glass with PET-MAD, 6 runs (104 atoms): 1,718 to 2,191 s each on 4 vCPUs (AMD EPYC).", "r²SCAN relaxation of the glass in our DFT code, 6 runs (104 atoms): 182 to 539 s each on 16 vCPUs (AMD EPYC, Intel Xeon).", "levels of the glass in our DFT code, once with HSE06 and twice with dielectric-dependent PBE0, 6 runs (104 atoms): 229 to 577 s each on 16 vCPUs (AMD EPYC, Intel Xeon).", "melt and quench of the film with PET-MAD, 16 runs (155 atoms): 921 to 2,681 s each on 4 vCPUs (AMD EPYC, Intel Xeon).", "relaxation of the sheet on the film with PET-MAD and D3, 16 runs (191 atoms): 321 to 770 s each on 4 vCPUs (AMD EPYC, Intel Xeon).", "r²SCAN+rVV10 relaxation of the stack in our DFT code, 16 runs (191 atoms): 99 to 500 s each on 16 vCPUs (AMD EPYC, Intel Xeon)."]}